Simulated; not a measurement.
{"material": "amorphous Si₉₅N₅ at 2.368 g/cm³", "nominal_atomic_percent": {"N": 5.0, "Si": 95.0}, "how_its_cells_were_made": "Learned potentials (NEPs) cooled 6 melts of about 99 atoms (starting temperature 1900 to 2200 K) at 3.3 to 57 K/ps, at the stated density. Of several coolings of each, the amorphous one of lowest energy was annealed by the learned potential PET-MAD. The amorphous ones were 6 from NEP89. VASP, in r²SCAN+rVV10 without spin, then relaxed each glass's atoms at 0 K. Springs hindered gas molecules from forming while it was hot. The density is an input. So fast a quench leaves far more dangling bonds than a real film has, and the composition may really crystallise or unmix.", "cell": "Number 1 of 6. One cell's values scatter about the glass's.", "atoms_in_the_cell": {"N": 4, "Si": 93}, "structure": {"method": "A learned potential's quench, last relaxed in r²SCAN+rVV10 by our DFT code.", "cubic_cell_side_angstrom": 12.322, "positions_angstrom": {"N": [[4.55, 3.72, 5.81], [8.8, 5.08, 1.58], [5.15, 5.54, 8.09], [4.46, 1.3, 4.49]], "Si": [[4.71, 0.28, 3.1], [10.22, 2.92, 4.07], [7.27, 0.82, 6.02], [10.39, 8.8, 4.88], [4.43, 2.62, 7.22], [8.96, 8.07, 11.51], [0.18, 6.63, 3.03], [0.58, 8.39, 0.18], [8.42, 2.91, 11.52], [0.34, 8.9, 2.46], [2.71, 0.82, 11.33], [6.34, 3.45, 2.96], [11.97, 0.41, 5.71], [10.37, 6.58, 4.19], [2.48, 5.89, 3.25], [8.47, 10.08, 10.28], [0.97, 1.24, 2.44], [1.23, 11.05, 5.61], [7.87, 11.24, 4.82], [8.68, 9.59, 6.3], [1.81, 7.78, 6.53], [10.1, 5.42, 6.18], [7.98, 12.24, 1.22], [10.24, 4.15, 1.97], [12.32, 9.16, 6.18], [8.55, 1.42, 7.94], [5.86, 5.69, 12.17], [4.53, 7.57, 0.55], [5.67, 0.47, 9.78], [11.65, 3.2, 8.94], [9.68, 10.48, 8.24], [0.88, 10.48, 11.61], [6.62, 6.31, 5.54], [3.76, 9.18, 6.67], [1.41, 6.62, 8.5], [5.9, 10.63, 3.64], [1.35, 3.88, 0.65], [4.19, 9.12, 4.3], [7.95, 4.47, 6.05], [9.73, 6.57, 8.12], [1.38, 10.18, 9.4], [6.03, 1.42, 1.46], [7.36, 6.53, 10.63], [2.07, 10.12, 3.61], [3.01, 11.12, 0.12], [7.75, 7.63, 7.15], [4.66, 5.4, 6.37], [8.53, 6.5, 2.58], [10.58, 0.26, 7.66], [0.51, 1.68, 0.19], [7.92, 1.04, 10.17], [2.64, 11.9, 2.27], [6.02, 10.41, 10.15], [11.23, 0.89, 3.57], [4.79, 8.83, 8.77], [2.7, 8.21, 9.66], [9.2, 11.96, 11.52], [6.07, 6.95, 8.68], [11.63, 12.28, 11.43], [2.5, 4.85, 11.2], [9.44, 11.79, 3.05], [2.51, 5.86, 5.56], [4.86, 1.7, 11.69], [8.81, 4.99, 9.69], [2.53, 7.19, 11.75], [2.15, 3.42, 2.94], [11.15, 7.04, 11.63], [7.42, 4.3, 0.89], [11.73, 9.43, 8.42], [1.42, 4.34, 9.15], [5.5, 3.94, 8.79], [10.43, 2.53, 0.31], [11.63, 7.28, 9.31], [4.3, 3.01, 4.21], [1.02, 2.26, 6.18], [8.6, 8.61, 1.46], [11.3, 3.5, 6.23], [2.31, 2.42, 8.08], [2.17, 0.2, 9.04], [7.75, 3.6, 8.18], [0.94, 4.21, 4.92], [5.09, 9.81, 12.24], [4.4, 7.22, 2.86], [4.71, 3.97, 11.02], [12.15, 0.88, 9.29], [10.4, 9.68, 2.68], [6.37, 5.98, 3.3], [7.9, 2.67, 4.58], [10.6, 4.11, 10.84], [6.79, 10.21, 1.53], [3.16, 11.48, 6.94], [11.95, 5.46, 1.07], [4.89, 0.68, 6.11]]}}, "density": {"method": "It's an input.", "g_per_cm3": 2.37}, "pressure": {"method": "The static pressure at that density, in r²SCAN+rVV10 by our DFT code.", "known_error": "It was within 1.5 GPa of VASP's in 19 films. It depends on the quench, and isn't a prediction of a deposited film's stress.", "gpa": -0.3}, "thermal_conductivity": {"method": "Calculated by the harmonic theory of Allen and Feldman, in r²SCAN+rVV10 without spin, by our plane-wave PAW DFT code. That relaxed the cell's atoms again at its volume, to 0.003 eV/Å, and found its force constants by perturbation theory, at 500 eV and the k-point (¼, ¼, ¼). They were interpolated to 4×4×4 wavevectors. The long-ranged forces of the Born charges are left out in this cell, where the filled and empty levels at that k-point, which may be a defect's, lie within 0.5 eV, and the levels there are smeared by 0.05 eV. A mode's diffusivity sums its couplings to the others by the heat flux, and we gave that sum's delta function a Gaussian's standard deviation of 1.1 meV, which is four spacings of the lower half of the modes. The modes have Bose–Einstein statistics, and the structure is frozen at every temperature. Anharmonicity, the long free paths of sound waves, any electrons' heat and a film's interfaces are left out.", "known_error": "It failed its check, and can read far too low. For 17 films of silicon nitride, silicon and carbon at room temperature, it gave a median 0.7 of the measured value, and 0.4 to 1.0 for eight in ten. It told them apart no better than one constant does. Hydrogenated silicon came out at a third of the measured value, and a bulk diamond-like carbon at under a tenth. Three carbon films read 0.8 to 1.5 at room temperature, and 0.4 to 0.9 at 100 K.", "cautions": ["Some of these results are doubtful; see the notes after them."], "at_300_k_w_per_m_k": 0.749, "along_x_y_and_z_at_300_k_w_per_m_k": [0.795, 0.721, 0.73], "by_temperature_w_per_m_k": {"100 K": 0.452, "150 K": 0.594, "200 K": 0.674, "250 K": 0.72, "300 K": 0.749, "400 K": 0.78, "500 K": 0.796, "600 K": 0.805}, "notes_on_the_results": {"cautions": ["In this cell, halving or doubling the Gaussian changes the value at 100 K by 13%."]}}, "run_times": ["r²SCAN+rVV10 relaxation, perturbation theory and Allen–Feldman sums in our DFT code (97 atoms): 664 s on 16 vCPUs (AMD EPYC)."]}